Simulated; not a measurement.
{"material": "amorphous Ge₃₇Se₆₃", "family": "chalcogenide glasses", "design": {"Ge": 37, "As": 0, "Sb": 0, "Si": 0, "Ga": 0, "chalcogens": {"Se": 100}}, "nominal_atomic_percent": {"Ge": 37, "Se": 63.0}, "method": "A learned potential (a NEP fitted to r²SCAN-D3) cooled 16 melts of about 400 atoms from 1400 K at 0.5 K/ps in LAMMPS. The melts were cooled under 0.1 GPa, which was then released. The densities and neighbours are the potential's, at 300 K, over the 16 that stayed amorphous. The mean coordination counts an atom's neighbours, which lie within 1.18 times the sum of the covalent radii. The neighbours are counted in the same way. The rest are means over small cells, which the potential quenched faster. r²SCAN-D3 in the DFT code relaxed the atoms without spin, in a cell whose volume the potential had set, and HSE06 was run on the result. A gap lies between a cell's highest filled and lowest empty levels at Γ. The gap without tail states leaves about four orbitals per hundred atoms out of each band. The formation energy is from the elements' crystals, with no correction. The quench is many orders of magnitude faster than any real melt's, and the glass has no hydrogen or pores, so a deposited film may be denser or lighter. This composition may crystallise or unmix when it is really melted. In tests r²SCAN-D3 lowered the potential's resting cells by 20 to 75 meV/atom, so the potential's structures are approximate.", "check_against_measurements": {"summary": "This method's density was compared with 44 bulk chalcogenide glasses. It was 5% low on average and 12% low at worst, and a change between any two was off by 4.4% (root mean square). Between like glasses of one series it did no better than keeping the volume of an atom constant. The error follows the composition, for a reason that is unchecked. Ge–As–Se glasses with at most 25% Ge and at least 60% Se were 6 to 10% too light and GeS₂ 12%, while selenides with 33 to 40% Ge were within 2%, glasses with Ga within about 3%, and tellurides 0 to 5% too light. The number density is the same quantity over the known mean mass, so it has the same errors. No deposited film was compared, and nor was any gap, formation energy or coordination number.", "properties": {"density": {"bar": "met", "least_change_taken_as_resolved": "13%"}, "number density": {"bar": "met", "least_change_taken_as_resolved": "13%"}}}, "density_g_per_cm3": {"mean": 4.204, "standard_error": 0.011}, "atoms_per_nm3": {"mean": 33.039, "standard_error": 0.084}, "mean_coordination": {"mean": 2.739, "standard_error": 0.005}, "formation_energy_ev_per_atom": {"mean": -0.185, "standard_error": 0.002}, "r2scan_gap_ev": {"mean": 0.791, "standard_error": 0.145}, "r2scan_gap_without_tail_states_ev": {"mean": 1.643, "standard_error": 0.039}, "hse06_gap_ev": {"mean": 1.169, "standard_error": 0.193}, "hse06_gap_without_tail_states_ev": {"mean": 2.16, "standard_error": 0.045}, "each_glass_density_g_per_cm3": [4.118, 4.23, 4.215, 4.158, 4.17, 4.201, 4.187, 4.197, 4.184, 4.31, 4.191, 4.258, 4.212, 4.208, 4.233, 4.189], "neighbours": {"Ge": {"Ge": {"number": 0.144, "distance_angstrom": 2.547}, "Se": {"number": 3.624, "distance_angstrom": 2.427}}, "Se": {"Ge": {"number": 2.128, "distance_angstrom": 2.427}, "Se": {"number": 0.007, "distance_angstrom": 2.374}}}, "small_cells": {"asked": 6, "relaxed": 6, "with_hse06": 6, "whose_relaxation_ended_early": 0, "with_crystalline_order": 0}, "run_times": ["a learned potential's quench at 0.5 K/ps in LAMMPS, 4 melts to a run, 4 runs (400 atoms): 7,425 to 7,541 s each on 4 vCPUs (AMD EPYC).", "a learned potential's quench of 6 small cells in LAMMPS (81 atoms): 275 s on 4 vCPUs (Intel Xeon).", "r²SCAN-D3 relaxation, 6 runs (81 atoms): 358 to 1,058 s each on 16 vCPUs (Intel Xeon).", "r²SCAN-D3 single point, 6 runs (81 atoms): 15 to 117 s each on 16 vCPUs (Intel Xeon).", "HSE06 single point, 6 runs (81 atoms): 202 to 985 s each on 16 vCPUs (Intel Xeon)."]}